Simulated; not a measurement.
{"material": "AuPb₃ with Sb on 2 of 24 Pb sites", "family": "alloyed compounds of solder joints and wire bonds", "design": {"compound": "AuPb3", "pad_additive": "none", "pad_percent": 50, "solder_additive": "Sb", "solder_percent": 10}, "formula": "Au4Pb11Sb", "started_from": "a measured structure of the plain compound (Wang and Giessen, Metallurgical Transactions 2, 2195, 1971; Crystallography Open Database 1510273)", "space_group_of_that_start": "I-42m", "method": "r²SCAN, at 0 K, with the cell and atoms relaxed and without spin–orbit coupling", "check_against_measurements": {"summary": "For plain compounds the change of volume passed its check against diffraction, where differences between two missed by 1.6 percentage points (root mean square, 106 crystals), or 2.1 for those of Fe and Co (19). So did an additive's effect on it in alloys without Fe or Co, missing by 0.8 in 10 series. The heat was compared with calorimetry on 52 crystals, and on 11 additions, whose effects it missed by 3.7 kJ for each mole of atoms, against a bar of 2.5, and the energy above rivals is unchecked.", "properties": {"change of volume": {"bar": "missed, with an error in an additive's effect of 1.01 percentage points in alloys with Fe or Co, the only ones that missed, against a bar of 1 and 1.7 for predicting no change", "least_change_taken_as_resolved": "2.2 percentage points"}, "heat of reaction": {"bar": "missed, with an error in a change of 11 kJ for each mole of atoms, against a bar of 8 and 27 for predicting no change", "least_change_taken_as_resolved": "11.1 kJ/mol of atoms"}}}, "warnings": "The compound is in the lowest of the ordered structures that were tried, which isn't always the one that is known, and it may form only when hot or under pressure. Most measured compounds of Cu, Ni, Fe and Co give out more heat than is calculated, so a positive heat needn't mean that one doesn't form. The rivals are the elements and a list of binary compounds, calculated in the same way, with no solid solutions or ternary compounds. Phonons aren't tested.", "volume_change_on_forming_from_the_solid_elements_percent": -1.67, "heat_of_formation_kJ_per_mole_of_atoms": -4.87, "energy_above_its_rivals_kJ_per_mole_of_atoms": 1.15, "rivals_lowest_mixture_by_shares_of_the_atoms": {"Sb": 0.062, "AuPb2": 0.187, "AuPb3": 0.75}, "largest_move_of_an_atom_on_relaxing_angstrom": 0.2, "largest_strain_of_the_cells_shape_percent": 1.0, "passes_the_test_of_stability": true, "test_of_stability": "On relaxing, no atom moves by over 0.6 Å and the cell's shape strains by at most 12%. The crystal also lies at most 5 kJ for each mole of atoms above its rivals, or, if the compound without additives already lies above its own rivals, at most 5 kJ more than that.", "volume_cubic_angstrom_per_atom": 27.317, "density_g_per_cm3": 12.115, "structure_before_relaxing": {"cell_angstrom": [[2.9832, -8.5849, 0.0], [2.9832, 8.5849, 0.0], [-2.9832, 0.0, 8.5849]], "symbols": ["Au", "Au", "Au", "Au", "Pb", "Pb", "Pb", "Pb", "Pb", "Pb", "Sb", "Pb", "Pb", "Pb", "Pb", "Pb"], "fractional_positions": [[-0.0, 0.706, 0.706], [0.294, -0.0, 0.294], [-0.0, 0.294, 0.294], [0.706, 0.0, 0.706], [0.5, 0.14, 0.64], [0.86, 0.5, 0.36], [0.5, 0.86, 0.36], [0.14, 0.5, 0.64], [0.153, 0.153, 0.806], [0.847, 0.653, -0.0], [0.347, 0.347, 0.194], [0.653, 0.847, -0.0], [0.55, 0.55, 0.6], [0.45, 0.05, 0.0], [0.95, 0.95, 0.4], [0.05, 0.45, 0.0]]}, "structure_after_relaxing": {"cell_angstrom": [[3.007, -8.5658, -0.004], [3.007, 8.5658, -0.004], [-3.0191, -0.0, 8.4884]], "symbols": ["Au", "Au", "Au", "Au", "Pb", "Pb", "Pb", "Pb", "Pb", "Pb", "Sb", "Pb", "Pb", "Pb", "Pb", "Pb"], "fractional_positions": [[-0.00025, 0.711, 0.69824], [0.29979, 0.01895, 0.29199], [0.01895, 0.29979, 0.29199], [0.711, -0.00025, 0.69824], [0.50367, 0.14209, 0.63773], [0.87322, 0.50432, 0.35099], [0.50432, 0.87322, 0.35099], [0.14209, 0.50367, 0.63773], [0.16424, 0.16424, 0.82984], [0.8339, 0.63738, -0.00414], [0.35341, 0.35341, 0.21778], [0.63738, 0.8339, -0.00414], [0.55955, 0.55955, 0.60671], [0.42395, 0.02088, -0.006], [0.95388, 0.95388, 0.40806], [0.02088, 0.42395, -0.006]]}, "additives_sites": "One ordered arrangement, the lowest that the learned potential PET-MAD found on relaxing candidates. It also gave the starting volume.", "unused_percentage": "Where the design's additive is \"none\", nothing is added, and the percentage beside it has no effect.", "run_times": ["search of arrangements with the learned potential PET-MAD (32 atoms): 61 s on 16 vCPUs (AMD EPYC).", "r²SCAN relaxation of the cell, 2 runs (16 atoms): 548 to 1,410 s each on 16 vCPUs (Intel Xeon).", "r²SCAN bands in the DFT code (16 atoms): 52 s on 16 vCPUs (AMD EPYC)."]}